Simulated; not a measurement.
{"series": "Si(CH3)3(OC(CF3)(CHC(CF3)(O)))* → Si(CH3)2(OC(CF3)(CHC(CF3)(O)))* + CH3*, on the clean faces of conductors", "what_changes": "the face", "about": "These values are gathered from the members' own records, and the series may have further members that aren't given here. A pair of members is compared in the methods that have both. The methods disagree on it if two put it in opposite orders, each by more than any stated margin, and it's otherwise too close to tell if one is within that margin. Signs are counted likewise. A percentage is null where the mean size is within the margin. Agreement between methods doesn't show that they're right.", "quantities": [{"quantity": "the reaction's energy, in eV", "methods_and_checks": ["Plane-wave PAW DFT. rev-vdW-DF2 made the structures and vibrations, from starts that learned potentials proposed, and r²SCAN+rVV10, optB88-vdW and RPBE are single points on those structures. optB88-vdW is close kin to rev-vdW-DF2, so their agreement shows little, and RPBE has no dispersion, so it binds large fragments too weakly. A star marks what is adsorbed. Each fragment is alone in its cell on a clean face, where a film that grows is crowded and rough. Energies are electronic, with no zero-point energy unless they say so. Against 9 binding energies of H, O and small molecules on Ru, Rh and Ir, derived from measurements, the mean absolute error was 0.33 eV (29% of the mean size) in rev-vdW-DF2, 0.49 (43%) in r²SCAN+rVV10, 0.33 (29%) in optB88-vdW and 0.29 (25%) in RPBE. In rev-vdW-DF2, all of them were too strong. RPBE's error is mostly that of NH₃ and two alkanes, which it binds too weakly or not at all. In rev-vdW-DF2, 7 differences between them of over 0.2 eV (0.61 on average) were 25% off, and 100% had the right sign. So rev-vdW-DF2 missed our pass mark (0.2 eV and 25%, with differences under 50% off and 85% right in sign). Trends between faces are barely tested. No measured case had a halogen, a precursor or a large ligand, or was on Mo or a compound."], "members": [{"member": "Cu(111)", "note": "Si(CH3)3(OC(CF3)(CHC(CF3)(O)))* is taken as it lands from the gas, with no full bond from its Si to the slab. A form with one may be much lower, and may be the one in which it lands on another face.", "rev-vdW-DF2": 0.67, "r²SCAN+rVV10": 0.51, "optB88-vdW": 0.82, "RPBE": 0.91}, {"member": "Ir(111)", "note": "Si(CH3)3(OC(CF3)(CHC(CF3)(O)))* is taken as it lands from the gas, with no full bond from its Si to the slab. A form with one may be much lower, and may be the one in which it lands on another face.", "rev-vdW-DF2": -0.79, "r²SCAN+rVV10": -0.86, "optB88-vdW": -0.73, "RPBE": -0.65}, {"member": "Ru(0001)", "note": "Si(CH3)3(OC(CF3)(CHC(CF3)(O)))* is taken as it lands from the gas, with no full bond from its Si to the slab. A form with one may be much lower, and may be the one in which it lands on another face.", "rev-vdW-DF2": -0.63, "r²SCAN+rVV10": -0.66, "optB88-vdW": -0.38, "RPBE": -0.28}], "agreement": {"margin": 0.05, "all methods but RPBE": {"on_each_member's_sign": {"agree": 3, "disagree": 0}, "on_each_pair's_order": {"agree": 3, "disagree": 0}}, "all methods": {"on_each_member's_sign": {"agree": 3, "disagree": 0}, "on_each_pair's_order": {"agree": 3, "disagree": 0}}, "r²SCAN+rVV10 against rev-vdW-DF2": {"on_each_member's_sign": {"agree": 3, "disagree": 0}, "on_each_pair's_order": {"agree": 3, "disagree": 0}, "mean_difference": -0.0867, "mean_absolute_difference_as_percent_of_the_mean_size": 12.4, "mean_absolute_difference_in_changes_between_members_as_percent_of_their_mean_size": 8.9}, "optB88-vdW against rev-vdW-DF2": {"on_each_member's_sign": {"agree": 3, "disagree": 0}, "on_each_pair's_order": {"agree": 3, "disagree": 0}, "mean_difference": 0.153, "mean_absolute_difference_as_percent_of_the_mean_size": 22.0, "mean_absolute_difference_in_changes_between_members_as_percent_of_their_mean_size": 13.0}, "RPBE against rev-vdW-DF2": {"on_each_member's_sign": {"agree": 3, "disagree": 0}, "on_each_pair's_order": {"agree": 3, "disagree": 0}, "mean_difference": 0.243, "mean_absolute_difference_as_percent_of_the_mean_size": 34.9, "mean_absolute_difference_in_changes_between_members_as_percent_of_their_mean_size": 14.4}}}, {"quantity": "the barrier, as the rise from the reactants to the highest of them, the top and the products, in eV", "methods_and_checks": ["Plane-wave PAW DFT. rev-vdW-DF2 made the structures and vibrations, from starts that learned potentials proposed, and r²SCAN+rVV10, optB88-vdW and RPBE are single points on those structures. optB88-vdW is close kin to rev-vdW-DF2, so their agreement shows little, and RPBE has no dispersion, so it binds large fragments too weakly. A star marks what is adsorbed. Each fragment is alone in its cell on a clean face, where a film that grows is crowded and rough. Energies are electronic, with no zero-point energy unless they say so. Against 15 barriers of small molecules on Ru, Rh, Ir and NiAl, derived from measurements (three are those of functionals that match molecular beams, one of them RPBE), the mean absolute error was 0.41 eV (46% of the mean size) in rev-vdW-DF2, 0.50 (55%) in r²SCAN+rVV10, 0.35 (39%) in optB88-vdW and 0.16 (18%) in RPBE. On average rev-vdW-DF2 put the 7 from the gas 0.56 eV (77%) too low, the 5 splittings on the surface 0.29 eV (31%) too low and the 3 recombinations 0.28 eV (22%) too high. In rev-vdW-DF2, 29 differences between them of over 0.2 eV (0.87 on average) were 58% off, and 86% had the right sign. So rev-vdW-DF2 missed our pass mark (0.2 eV and 25%, with differences under 50% off and 85% right in sign). RPBE met it. Trends between faces are barely tested. No measured case had a halogen, a precursor or a large ligand, or was on Mo or a silicide."], "members": [{"member": "Cu(111)", "note": "Si(CH3)3(OC(CF3)(CHC(CF3)(O)))* is taken as it lands from the gas, with no full bond from its Si to the slab. A form with one may be much lower, and may be the one in which it lands on another face.", "rev-vdW-DF2": 1.75, "r²SCAN+rVV10": 1.74, "optB88-vdW": 1.85, "RPBE": 2.09}, {"member": "Ir(111)", "note": "Si(CH3)3(OC(CF3)(CHC(CF3)(O)))* is taken as it lands from the gas, with no full bond from its Si to the slab. A form with one may be much lower, and may be the one in which it lands on another face.", "rev-vdW-DF2": 0.99, "r²SCAN+rVV10": 0.95, "optB88-vdW": 1.11, "RPBE": 1.37}, {"member": "Ru(0001)", "note": "Si(CH3)3(OC(CF3)(CHC(CF3)(O)))* is taken as it lands from the gas, with no full bond from its Si to the slab. A form with one may be much lower, and may be the one in which it lands on another face.", "rev-vdW-DF2": 0.83, "r²SCAN+rVV10": 0.89, "optB88-vdW": 0.93, "RPBE": 1.07}], "agreement": {"margin": 0.05, "all methods but RPBE": {"on_each_member's_sign": {"agree": 3, "disagree": 0}, "on_each_pair's_order": {"agree": 3, "disagree": 0}}, "all methods": {"on_each_member's_sign": {"agree": 3, "disagree": 0}, "on_each_pair's_order": {"agree": 3, "disagree": 0}}, "r²SCAN+rVV10 against rev-vdW-DF2": {"on_each_member's_sign": {"agree": 3, "disagree": 0}, "on_each_pair's_order": {"agree": 3, "disagree": 0}, "mean_difference": 0.00333, "mean_absolute_difference_as_percent_of_the_mean_size": 3.1, "mean_absolute_difference_in_changes_between_members_as_percent_of_their_mean_size": 10.9}, "optB88-vdW against rev-vdW-DF2": {"on_each_member's_sign": {"agree": 3, "disagree": 0}, "on_each_pair's_order": {"agree": 3, "disagree": 0}, "mean_difference": 0.107, "mean_absolute_difference_as_percent_of_the_mean_size": 9.0, "mean_absolute_difference_in_changes_between_members_as_percent_of_their_mean_size": 2.2}, "RPBE against rev-vdW-DF2": {"on_each_member's_sign": {"agree": 3, "disagree": 0}, "on_each_pair's_order": {"agree": 3, "disagree": 0}, "mean_difference": 0.32, "mean_absolute_difference_as_percent_of_the_mean_size": 26.9, "mean_absolute_difference_in_changes_between_members_as_percent_of_their_mean_size": 15.2}}}]}